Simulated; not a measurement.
{"conductor": "W2N (fcc metal with ordered N in half of its octahedral holes)", "space_group": "I4_1/amd (141)", "shape": "a free-standing wire along [110]", "atoms_in_the_bare_cut's_repeat": "W16N8", "nominal_diameter_nm_at_r²SCAN's_lattice": 0.78, "series": ["The wires of W2N (fcc metal with ordered N in half of its octahedral holes) along [110]", "Conductors' bare wires of about 0.8 nm in diameter"], "about": "The ballistic conductance counts the channels that are open along the current, with the atoms at rest. It's the most that this perfect periodic structure could pass, with ideal contacts, and isn't a resistivity: a real line conducts far less once it's longer than a mean free path, and roughness can scatter its surface's states most.", "method": "Plane-wave PAW DFT in VASP, in r²SCAN, PBEsol, RPBE and PBEsol+SOC, at 450 eV, with the datasets N and W_sv, about 11 Å of vacuum and no dipole correction. The structure is r²SCAN's, and in PBEsol and RPBE it's scaled evenly to that method's own bulk volume, without being relaxed again. PBEsol+SOC adds spin–orbit coupling to PBEsol's converged potential from a run with no spin, without further self-consistency. The self-consistent run, which gives the work function, has a Gaussian smearing of 0.06 eV, and k-points that span 60 Å or more. In its fixed potential we took the bands and their slopes at 33 k-points in r²SCAN, on a mesh that is 3 times as fine near the Fermi level. Our own script then continued each level linearly across its cell of that mesh, found the chemical potential at 300 K, and averaged the number of open channels over the electrons' energies. The bulk's values are calculated likewise, along the same direction. The nominal diameter and cross-section are those of a cylinder that holds the conductor's atoms at the bulk's mean volume for an atom. The excess energy is at 0 K, over as much of the bulk crystal as its atoms make. 1 fΩ m² is 10⁻¹⁵ Ω m², and one quantum is 77.5 µS.", "structure_found_by": "Of the round cuts of about this diameter through the crystal, we took the one that breaks the fewest bonds for its girth and keeps near the formula, by a count of bonds and not by DFT. It keeps r²SCAN's bulk lattice along its axis, in the shortest repeat. PBEsol relaxed all its atoms, both as cut and from a shaken start with no symmetry. The shaken one ended 0.068 eV lower, and r²SCAN then relaxed that. Longer repeats and other packings weren't searched, so it needn't be the lowest form, and a real wire might reconstruct or break up. r²SCAN's relaxation has 0.1 eV of smearing, and k-points that span 80 Å or more. With those it also tried a start with parallel moments and one with mixed signs. The cell is 0.024 eV lower with moments, so it was relaxed again with them, and the other methods start from those. Each method's final run also started from larger moments, whose state is taken, with no further relaxation, if it's over 3 meV lower. r²SCAN was also searched again with its final run's settings, from parallel and mixed moments, and the lowest settled state is taken if it's over 3 meV lower, in that method alone and with no further relaxation. Another magnetic order may be lower still.", "tests": "Our sums gave free electrons' exact conductance within 1% in one, two and three dimensions, but they can miscount at a node or a small gap, usually upwards, unless the mesh there is very fine. Several metals' bulk conductances are within about 1% of those that a second code, our DFT code, gave by another method, and CoSi's and CuAl2's within 3%. A finer mesh moved most tested bulks' by at most about 1%. In six wires, of Cu, Ru, Mo, NiAl, CoSi and NbAs, a cutoff of 600 eV, 5 Å more vacuum or denser k-points in the self-consistent run moved r²SCAN's conductance by at most 1.3%, its excess energy by 0.2% and its work function by 0.09 eV (2%). Two other settings matter more. ", "lab_check": "The conductance hasn't been checked against measurements. The work functions missed our check, on 24 clean faces of ten elements, in films of 1.5 nm or more, against Derry, Kern and Worth's recommended values (as arXiv:1902.07811 quotes them). On average r²SCAN's were 0.28 eV (5.9%) off, PBEsol's 0.20 eV (4.2%) and RPBE's 0.41 eV (8.7%), mostly too low, where our mark was 5%. Their changes between faces were 38 to 43% off, against a mark of 35%, though about 89% had the right sign.", "doubts": ["Some of these results are doubtful; see the notes after them."], "results": {"r²SCAN": {"ballistic_conductance_along": {"[110]": {"in_quanta_of_2e2_over_h": 1.46, "per_area_of_the_cross_section_per_fOhm_m2": 0.237, "the_bulk's_per_fOhm_m2": 0.869, "over_the_bulk's": 0.272, "quanta_with_the_chemical_potential_shifted_by_eV": {"-0.2": 1.57, "-0.1": 1.84, "+0.1": 1.14, "+0.2": 1.88}, "percent_in_the_up_spin": 63, "conductivity_over_the_bulk's_if_all_states_had_one_lifetime": 0.0954}}, "density_of_states_at_the_chemical_potential_per_eV_and_atom_of_the_conductor": 0.368, "the_bulk's_density_of_states": 0.504, "work_function_eV": 4.46, "excess_energy_eV_per_atom": 1.046, "excess_energy_per_nominal_surface_J_m2": 2.7, "moments_in_the_atoms'_spheres_muB": {"least": -0.03, "most": 0.19, "sum": 0.36}}, "PBEsol": {"lengths_scaled_by": 0.9955, "ballistic_conductance_along": {"[110]": {"in_quanta_of_2e2_over_h": 1.88, "per_area_of_the_cross_section_per_fOhm_m2": 0.307, "the_bulk's_per_fOhm_m2": 0.907, "over_the_bulk's": 0.339, "quanta_with_the_chemical_potential_shifted_by_eV": {"-0.2": 2.01, "-0.1": 1.75, "+0.1": 1.59, "+0.2": 1.82}, "conductivity_over_the_bulk's_if_all_states_had_one_lifetime": 0.109}}, "density_of_states_at_the_chemical_potential_per_eV_and_atom_of_the_conductor": 0.498, "the_bulk's_density_of_states": 0.529, "work_function_eV": 4.5, "excess_energy_eV_per_atom": 1.135, "excess_energy_per_nominal_surface_J_m2": 2.96, "moments_in_the_atoms'_spheres_muB": "none"}, "RPBE": {"lengths_scaled_by": 1.0084, "ballistic_conductance_along": {"[110]": {"in_quanta_of_2e2_over_h": 1.56, "per_area_of_the_cross_section_per_fOhm_m2": 0.248, "the_bulk's_per_fOhm_m2": 0.873, "over_the_bulk's": 0.285, "quanta_with_the_chemical_potential_shifted_by_eV": {"-0.2": 1.87, "-0.1": 1.89, "+0.1": 1.61, "+0.2": 1.82}, "percent_in_the_up_spin": 64, "conductivity_over_the_bulk's_if_all_states_had_one_lifetime": 0.0959}}, "density_of_states_at_the_chemical_potential_per_eV_and_atom_of_the_conductor": 0.428, "the_bulk's_density_of_states": 0.553, "work_function_eV": 4.31, "excess_energy_eV_per_atom": 0.877, "excess_energy_per_nominal_surface_J_m2": 2.23, "moments_in_the_atoms'_spheres_muB": {"least": -0.02, "most": 0.15, "sum": 0.26}}, "PBEsol+SOC": {"lengths_scaled_by": 0.9955, "ballistic_conductance_along": {"[110]": {"in_quanta_of_2e2_over_h": 1.82, "per_area_of_the_cross_section_per_fOhm_m2": 0.298, "the_bulk's_per_fOhm_m2": 0.882, "over_the_bulk's": 0.338, "quanta_with_the_chemical_potential_shifted_by_eV": {"-0.2": 1.75, "-0.1": 1.87, "+0.1": 1.6, "+0.2": 1.97}, "conductivity_over_the_bulk's_if_all_states_had_one_lifetime": 0.11}}, "density_of_states_at_the_chemical_potential_per_eV_and_atom_of_the_conductor": 0.615, "the_bulk's_density_of_states": 0.569}}, "agreement_on_the_conductance_per_area": {"[110]": {"range_across_methods_as_percent_of_their_mean": 26, "it_is": "below the bulk's in every method"}}, "inside_the_wire": {"about": "In r²SCAN. The shares of the conductance along [110] weigh each state by its projections on the atoms' spheres, which favour d orbitals.", "a_bond_joins_atoms_of_the_ideal_cut_within_A": 2.53, "percent_of_the_bulk's_bonds_lost": 27, "mean_change_in_a_bond's_length_percent": 1.5, "widest_distance_across_between_nuclei_A": 7.3, "percent_of_atoms_that_lost_a_bond": 58, "percent_of_the_conductance_on_those": 55}, "structure_in_r²SCAN": {"repeat_A": [[6.0761, 0.0, 0.0]], "currents'_directions": {"[110]": [1.0, 0.0, 0.0]}, "atoms_A": [["N", 0.155, 4.159, 6.664], ["W", 2.941, 4.59, 8.269], ["W", -0.133, 4.322, 8.71], ["W", 4.402, 6.181, 6.513], ["W", 1.79, 3.064, 6.197], ["W", 1.489, 5.957, 6.385], ["W", 4.405, 3.169, 6.609], ["N", 1.302, 6.01, 8.47], ["N", 5.192, 2.293, 8.436], ["W", 2.963, 4.659, 4.61], ["W", -0.129, 4.62, 4.723], ["N", 4.513, 5.743, 4.153], ["N", 1.387, 3.577, 4.093], ["N", 2.87, 7.394, 6.618], ["N", 3.047, 1.689, 6.751], ["W", -0.374, 7.132, 8.641], ["W", 0.343, 1.411, 9.584], ["N", 3.163, 4.53, 11.362], ["W", 3.098, 7.253, 8.627], ["W", 2.856, 1.971, 8.747], ["W", 4.598, 5.815, 10.434], ["W", 1.582, 3.214, 10.641], ["W", 1.723, 5.714, 10.451], ["W", 4.424, 3.129, 10.41]], "their_moments_muB": [0.0, 0.0, 0.0, 0.02, 0.03, 0.0, 0.03, 0.0, 0.0, 0.0, 0.0, 0.0, 0.0, 0.0, 0.0, 0.11, -0.02, 0.0, 0.2, 0.0, -0.01, 0.03, -0.02, 0.0]}, "notes_on_the_results": {"doubts": ["An atom moved by 1.2 Å from the ideal cut, so this has partly rebuilt itself, and may no longer have the named faces or the crystal's packing.", "It has moments in r²SCAN, unlike the bulk in these runs. r²SCAN tends to overestimate a metal's moments, so they may be too large or spurious.", "The methods differ by over half on the largest moment, which is part of their spread.", "Its moments gain only 24 meV, on few k-points, and weren't checked on denser ones, which removed some such gains in other wires.", "PBEsol's state has some spin, which PBEsol+SOC leaves out, so their difference needn't have the size, or even the sign, of spin–orbit coupling's own effect."]}, "run_times": ["r²SCAN relaxation of a bulk crystal, in VASP, 2 runs (6 atoms): 112 to 322 s each on 16 vCPUs (AMD EPYC).", "r²SCAN bands of a bulk crystal, in VASP (6 atoms): 611 s on 32 vCPUs (AMD EPYC).", "PBEsol relaxation of a bulk crystal, in VASP, 2 runs (6 atoms): 56 to 221 s each on 16 vCPUs (AMD EPYC).", "PBEsol bands of a bulk crystal, in VASP (6 atoms): 318 s on 32 vCPUs (AMD EPYC).", "RPBE relaxation of a bulk crystal, in VASP, 2 runs (6 atoms): 102 to 159 s each on 16 vCPUs (AMD EPYC).", "RPBE bands of a bulk crystal, in VASP (6 atoms): 230 s on 32 vCPUs (AMD EPYC).", "PBEsol bands with spin–orbit coupling of a bulk crystal, in VASP (6 atoms): 969 s on 32 vCPUs (AMD EPYC).", "PBEsol relaxation of a wire, in VASP, which ended unfinished, 2 runs (24 atoms): 1,580 to 2,378 s each on 32 vCPUs (AMD EPYC).", "PBEsol relaxation of a wire, in VASP, 2 runs (24 atoms): 626 to 1,092 s each on 32 vCPUs (AMD EPYC).", "r²SCAN relaxation of a wire, in VASP, which ended unfinished (24 atoms): 8,262 s on 32 vCPUs (AMD EPYC).", "r²SCAN relaxation of a wire, in VASP, 2 runs (24 atoms): 1,957 to 2,129 s each on 32 vCPUs (AMD EPYC, Intel Xeon).", "r²SCAN single point of a wire, in VASP, 5 runs (24 atoms): 454 to 1,758 s each on 32 vCPUs (AMD EPYC, Intel Xeon).", "r²SCAN bands of a wire, in VASP (24 atoms): 2,209 s on 32 vCPUs (AMD EPYC).", "r²SCAN single point of a bulk crystal, in VASP (6 atoms): 415 s on 16 vCPUs (AMD EPYC).", "PBEsol bands of a wire, in VASP (24 atoms): 1,827 s on 32 vCPUs (Intel Xeon).", "PBEsol single point of a wire, in VASP (24 atoms): 280 s on 32 vCPUs (Intel Xeon).", "PBEsol single point of a bulk crystal, in VASP (6 atoms): 128 s on 16 vCPUs (AMD EPYC).", "RPBE bands of a wire, in VASP (24 atoms): 3,441 s on 32 vCPUs (AMD EPYC).", "RPBE single point of a wire, in VASP (24 atoms): 320 s on 32 vCPUs (Intel Xeon).", "RPBE single point of a bulk crystal, in VASP (6 atoms): 180 s on 16 vCPUs (AMD EPYC).", "PBEsol bands with spin–orbit coupling of a wire, in VASP (24 atoms): 4,819 s on 32 vCPUs (AMD EPYC)."]}